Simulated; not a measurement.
{"reaction": "Cu(OMe) → Cu + OMe", "what": "Loss of OMe from methoxocopper as a radical, in the gas", "ligands": {"OMe": "methoxo"}, "about": "Each species is calculated as one uncharged molecule in vacuum, in its lowest form found, whatever its form in a real solid, liquid or vapour. Molecules are chosen to fill series, and some have never been made.", "series": ["Loss of OMe from M(OMe) as a radical, in the gas", "Loss of X from CuX as a radical, in the gas"], "method": {"program": "The DFT code, in Gaussian basis sets, with all electrons and scalar relativity (X2C).", "structures": "Shapes, conformers and spins were searched with the learned potential OrbMol-v2. The lowest few of each spin were then relaxed in PBE0-D3(BJ), which also gave the harmonic vibrations. That used x2c-TZVPPall on C and H, and the energies' basis on other atoms.", "energies": "Single points on those structures, each with a search for lower electronic states, in x2c-TZVPPall (quadruple zeta from K on) with added diffuse functions, and with no counterpoise correction. Open shells are unrestricted, and so is a singlet where that lowers it. Each species has the spin that is lowest in ωB97M-V, which is the main method. ωB97M(2) is a double hybrid. Its second-order term can fail badly for a partly filled d shell, above all in the first row.", "CCSD(T)": "On restricted Hartree–Fock orbitals, in x2c-TZVPPall, plus MP2's change on going to x2c-QZVPPall with added diffuse functions. Hf to Hg instead have cc-pwCVTZ-PP and cc-pwCVQZ-PP, with core potentials. The valence is correlated, with any shells just under it, and the rest is frozen. It isn't extrapolated to a complete basis. Where CCSD(T)'s reference wasn't Hartree–Fock's lowest determinant, both runs of MP2 kept that reference, by maximum overlap. ", "thermal_terms": "An ideal gas at 1 bar, of rigid rotors with PBE0-D3(BJ)'s unscaled harmonic vibrations. The entropy of modes under about 100 cm⁻¹ is damped by Grimme's formula. Only one conformer counts, so entropies and free energies of floppy molecules are rough. All the methods share these terms, and the spin–orbit shift.", "charges_and_bond_orders": "Intrinsic charges and spin populations come from the DFT code's own form of intrinsic atomic orbitals, and bond orders are Wiberg–Mayer indices in similar orbitals.", "spin_orbit_coupling": "Only degenerate radicals' first-order lowering is counted, from their PBE0 orbitals, or for a free atom from the DFT code's built-in PBE atom."}, "check_against_measurements": "This reaction counts as unchecked, as the check had too few cases like it. On 30 measured transition metals' bond enthalpies (nearly all to F, Cl or methyl, and none of them to Zr or Hf), ωB97M-V is off by a mean of 18 kJ/mol (4.8%), and passes the marks that were set beforehand.", "check_of_the_search": "Of 139 random reactions that were searched again, with 2.5 times the effort and other random starts, 0 of 263 species and 2 of 32 saddles came out over 4 kJ/mol lower. The largest fall in a barrier was 41 kJ/mol (13%). The reaction enthalpies moved by a mean of 0.1 kJ/mol (0.04%). That leaves out 1 whose repeat hadn't ended.", "doubts": ["Some of these results are doubtful; see the notes after them."], "products_less_reactants": {"enthalpy_at_298_K_kJ_per_mol": {"ωB97M-V": 242.9, "PBE0-D3(BJ)": 220.3, "r²SCAN-D4": 242.6, "ωB97M(2)": 253.0, "CCSD(T)": 258.5}, "agreement": "The 5 values agree on its sign. They span 38 kJ/mol, or 16% of ωB97M-V's.", "its_parts_kJ_per_mol": {"ωB97M-V electronic energy": 251.3, "spin–orbit shift": -0.8, "PBE0-D3(BJ) zero-point energy": -11.2, "heating to 298 K": 3.5}, "PBE0-D3(BJ)_entropy_at_298_K_J_per_mol_K": 114, "ωB97M-V_Gibbs_energy_at_1_bar_kJ_per_mol": {"298 K": 209, "500 K": 185, "700 K": 162}, "D3(BJ)_dispersion's_part_of_PBE0's_value_kJ_per_mol": 3.7}, "the_broken_bond_in_PBE0-D3(BJ)": {"ligand": "OMe", "distances_Å": {"Cu–O": 1.766}, "bond_order": 0.69, "relaxed_force_constant_N_per_m": 297, "ligand's_intrinsic_charge_e": -0.59, "ligand's_Bader_charge_e": -0.56, "electronic_energy_to_part_the_unrelaxed_fragments_kJ_per_mol": 233, "their_relaxation_afterwards_kJ_per_mol": {"the rest": 0, "the ligand": -4}}, "ceilings_on_the_rate": {"method": "A rough ceiling, as no path was searched: the equilibrium constant, times the rate at which the two products would rejoin if every collision of hard spheres 5 Å across did so, and at most kT/h. A barrier to rejoining, a change of spin or the need to line up makes the real rate lower, perhaps by powers of ten. It's the forward rate alone, in the high-pressure limit, so a small molecule at a reactor's pressure can be far slower, and a surface far faster. The rates aren't checked against measurements, and an error of 10 kJ/mol changes one 8-fold at 300 °C. The methods share their entropies, whose error can be tenfold too, and isn't in the spread.", "200 °C": {"log10_of_the_rate_per_s": {"ωB97M-V": -10.9, "PBE0-D3(BJ)": -8.4, "r²SCAN-D4": -10.9, "ωB97M(2)": -12.0, "CCSD(T)": -12.6}, "spread_across_methods_in_powers_of_ten": 4.2, "in_ωB97M-V": {"set_by": "the products' parting", "ΔH_kJ_per_mol": 244, "log10_of_the_prefactor_of_exp(−ΔH/RT)_per_s": 16.0}}, "300 °C": {"log10_of_the_rate_per_s": {"ωB97M-V": -6.2, "PBE0-D3(BJ)": -4.2, "r²SCAN-D4": -6.2, "ωB97M(2)": -7.2, "CCSD(T)": -7.7}, "spread_across_methods_in_powers_of_ten": 3.5, "in_ωB97M-V": {"set_by": "the products' parting", "ΔH_kJ_per_mol": 244, "log10_of_the_prefactor_of_exp(−ΔH/RT)_per_s": 16.0}}, "400 °C": {"log10_of_the_rate_per_s": {"ωB97M-V": -3.0, "PBE0-D3(BJ)": -1.2, "r²SCAN-D4": -2.9, "ωB97M(2)": -3.8, "CCSD(T)": -4.2}, "spread_across_methods_in_powers_of_ten": 3.0, "in_ωB97M-V": {"set_by": "the products' parting", "ΔH_kJ_per_mol": 244, "log10_of_the_prefactor_of_exp(−ΔH/RT)_per_s": 16.0}}}, "species": [{"species": "Cu(OMe)", "name": "methoxocopper", "formula": "CH3CuO", "spin": "singlet", "spins_tried": ["singlet", "triplet"], "starts_relaxed": {"by the learned potential": 30, "by DFT, until clearly higher": 10}, "in_PBE0-D3(BJ)": {"bonds_to_the_centre": [{"ligand": "OMe", "count": 1, "distances_Å": {"Cu–O": 1.766}, "bond_order": 0.69, "relaxed_force_constant_N_per_m": 297, "ligand's_intrinsic_charge_e": -0.59}], "centre's_charge_e": {"intrinsic": 0.59, "Bader": 0.56}, "dipole_moment_D": 3.5, "highest_filled_level_eV": -6.34, "orbital_gap_eV": 3.73, "zero_point_energy_kJ_per_mol": 106.6, "entropy_at_298_K_J_per_mol_K": 286, "strongest_harmonic_infrared_bands_[cm⁻¹,km/mol]": [[571, 34], [1114, 146], [2964, 133], [3011, 62], [3026, 36]], "atoms_Å": "Cu 0.000 0.000 0.000; C 0.453 1.266 -2.413; O 0.968 0.446 -1.408; H 0.175 2.269 -2.058; H 1.234 1.398 -3.173; H -0.423 0.838 -2.920"}}, {"species": "Cu", "name": "copper atom", "formula": "Cu", "spin": "doublet", "⟨S²⟩_in_ωB97M-V": 0.75, "in_PBE0-D3(BJ)": {"centre's_intrinsic_spin_population": 1.0, "dipole_moment_D": 0.0, "highest_filled_level_eV": -5.53, "orbital_gap_eV": 2.73, "zero_point_energy_kJ_per_mol": 0.0, "entropy_at_298_K_J_per_mol_K": 166, "atoms_Å": "Cu 0.000 0.000 0.000"}}, {"species": "OMe", "name": "methoxyl radical", "formula": "CH3O", "smiles": "C[O]", "spin": "doublet", "⟨S²⟩_in_ωB97M-V": 0.754}], "notes_on_the_results": {"doubts": ["CCSD(T) is unsure for Cu(OMe), whose T1 diagnostic is 0.041.", "The DFT code warned of Cu in CCSD(T) (reference not lowest), so that method's value is less sure."]}, "run_times": ["search over shapes, conformers and spins, with the learned potential OrbMol-v2, 2 runs (5 to 6 atoms): 16 to 21 s each on 4 vCPUs (AMD EPYC).", "PBE0-D3(BJ) relaxations and vibrations, in the DFT code, 3 runs (1 to 6 atoms): 16 to 391 s each on 4 vCPUs (AMD EPYC).", "single points in four functionals, with PBE0's charges and bond orders, in the DFT code, 3 runs (1 to 6 atoms): 17 to 196 s each on 4 vCPUs (AMD EPYC).", "CCSD(T) in a triple-zeta basis, and MP2 in a quadruple-zeta one, in the DFT code (6 atoms): 24 s on 8 vCPUs (AMD EPYC).", "CCSD(T) in a triple-zeta basis, and MP2 in a quadruple-zeta one, in the DFT code, 3 runs (1 to 5 atoms): 8 to 16 s each on 4 vCPUs (AMD EPYC).", "PBE0-D3(BJ) single points of the two unrelaxed fragments, in the DFT code (1 atoms): 10 s on 4 vCPUs (AMD EPYC)."]}